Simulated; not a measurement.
{"formula": "La2InRhO6", "space_group": "P2_1/c", "property": "spin–orbit splittings at the band edges", "method": {"name": "r²SCAN with spin–orbit coupling", "program": "dft", "known_error": "In our tests on 11 semiconductors with no atom heavier than tellurium, r²SCAN's split-off energies were typically 5% under the measured ones (in Carrier and Wei, arXiv:cond-mat/0403409), while its gaps are usually too narrow, and its spin splittings have had only one test against measurement (Sakano et al., arXiv:1205.3005)."}, "notes": ["The bands, and so the gap, were made self-consistent with spin–orbit coupling, with no atom moved.", "The crystal has an inversion, which with time reversal keeps every level twofold, so no band's spins are split.", "Coordinates of k are in the reciprocal axes of the conventional cell.", "The remaining notes are on the crystal's structure and ground state.", "The gap of an oxide of Zn, Cd, In or tetravalent Sn in r²SCAN is often half the real one."], "structure": {"cell": {"a": 5.643, "b": 5.835, "c": 9.778, "beta": 124.56}, "sites": [["La", "4e", 0.2655, 0.0552, 0.7503], ["In", "2a", 0, 0, 0], ["Rh", "2d", 0.5, 0, 0.5], ["O", "4e", 0.1543, 0.0326, 0.2562], ["O", "4e", 0.257, 0.698, 0.0524], ["O", "4e", 0.3612, 0.2071, 0.0543]], "relaxed_in": "r²SCAN", "starting_structure": "a calculated one from the Alexandria database"}, "values": {"r²SCAN_gap_without_the_coupling_eV": 1.71, "r²SCAN_gap_with_the_coupling_eV": 1.66, "valence_top_at": "zone-boundary point k = (0.5, 0.5, −0.5)", "conduction_bottom_at": "zone-boundary point k = (0.5, 0.5, −0.5)", "valence_spin_splitting_meV": 0, "valence_spin_splitting_coefficient_α_eV_Å": 0, "conduction_spin_splitting_meV": 0, "conduction_spin_splitting_coefficient_α_eV_Å": 0}, "ground_state": {"method": "r²SCAN", "program": "dft", "energy_above_hull_meV_per_atom": 13, "magnetic_order": "none"}, "notes_on_the_results": {"notes": ["Without the coupling, neither edge is a threefold level that lies clear of the other bands, so no split-off energy is given."]}, "run_times": {"this_property": ["r²SCAN+SOC single point with band energies (20 atoms, 36 k-points, with a search for the band edges over many further k-points): 26 s on 16 vCPUs (AMD EPYC)."]}}